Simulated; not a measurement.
{"formula": "SrAg2PbBr6", "space_group": "R-3", "property": "Bader charges", "method": {"name": "r²SCAN+rVV10, with Bader's analysis of the density", "program": "our DFT code", "known_error": "In our tests on over 100 crystals, our DFT code's and VASP's mean charges of an element differed by 0.01 e in the median, and by about 0.3 e at most, in perchlorates, where our DFT code's match a calculation with all the electrons."}, "notes": ["A Bader charge is not an oxidation state: in a salt it's usually smaller, and in an alloy it also counts how the atoms share the space.", "Our own script averages the atoms' charges, and gives any maximum of the density on a bond between two like atoms of a non-metal or metalloid to those atoms.", "The values leave out spin–orbit coupling.", "The remaining notes are on the crystal's structure and ground state.", "r²SCAN+rVV10 puts Cu's and Ag's filled d levels too high, so such a compound's gap is typically 1 to 2 eV too narrow, and can close.", "With spin–orbit coupling a gap in r²SCAN+rVV10 is usually too narrow, so it needn't be nearer the real one than the gap without."], "caution": "The crystal's structure or ground state is in some doubt; see the notes after the results.", "values": {"mean_charges_e": {"Ag": 0.51, "Sr": 1.59, "Pb": 1.22, "Br": -0.64}, "mean_basin_volumes_Å3": {"Ag": 20.0, "Sr": 19.3, "Pb": 24.8, "Br": 38.1}}, "structure": {"cell": {"a": 7.232, "c": 21.113}, "sites": [["Ag", "6c", 0, 0, 0.3318], ["Sr", "3a", 0, 0, 0], ["Pb", "3b", 0, 0, 0.5], ["Br", "18f", 0.0051, 0.3519, 0.9206]], "relaxed_in": "r²SCAN+rVV10", "starting_structure": "a calculated one from the Alexandria database"}, "ground_state": {"method": "r²SCAN+rVV10", "program": "our DFT code", "energy_above_hull_meV_per_atom": 52, "magnetic_order": "none"}, "notes_on_the_results": {"notes": ["The remaining notes are on the crystal's structure and ground state.", "The crystal's relaxation began in space group P1 with 10 atoms in the primitive cell, and ended within 0.03 Å of the higher symmetry of space group R-3.", "Started from a learned potential's guess instead, DFT relaxes the crystal into another form, with space group R3 and 31.29 Å³ per atom, which is 7 meV per atom lower, and which the energy above the hull doesn't count."]}, "run_times": {"this_property": ["Our DFT code, r²SCAN+rVV10 single point with Bader charges (10 atoms, 5×5×5 k-mesh): 26 s on 16 vCPUs (Intel Xeon)."]}}